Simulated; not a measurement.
{"formula": "Cu2NiSnS4", "space_group": "P1", "property": "Bader charges", "method": {"name": "r²SCAN, with Bader's analysis of the density", "program": "our DFT code", "known_error": "In our tests on over 100 crystals, our DFT code's and VASP's mean charges of an element differed by 0.01 e in the median, and by about 0.3 e at most, in perchlorates, where our DFT code's match a calculation with all the electrons."}, "notes": ["A Bader charge is not an oxidation state: in a salt it's usually smaller, and in an alloy it also counts how the atoms share the space.", "Our own script averages the atoms' charges, and gives any maximum of the density on a bond between two like atoms of a non-metal or metalloid to those atoms.", "Electrons between the atoms, as in an electride, count as an atom's unless the density has a maximum there.", "The values leave out spin–orbit coupling.", "The remaining notes are on the crystal's structure and ground state.", "Without a U, r²SCAN can turn an insulating sulfide or selenide with moments into a metal, as r²SCAN did GaV₄S₈ in our tests, though most such metals had no gap in HSE06 either.", "r²SCAN can give a metal moments that are too large, or that the real one lacks, and can choose the wrong order."], "caution": "The crystal's structure or ground state is in some doubt; see the notes after the results.", "values": {"mean_charges_e": {"Cu": 0.56, "Ni": 0.73, "Sn": 1.51, "S": -0.84}, "mean_basin_volumes_Å3": {"Cu": 13.6, "Ni": 13.0, "Sn": 18.5, "S": 23.7}}, "structure": {"cell": {"a": 5.268, "b": 5.387, "c": 6.509, "alpha": 67.06, "beta": 66.41, "gamma": 89.67}, "sites": [["Cu", "1a", 0, 0, 0], ["Cu", "1a", 0.2515, 0.7316, 0.5076], ["Ni", "1a", 0.7752, 0.2355, 0.5018], ["Sn", "1a", 0.4993, 0.4783, 0.009], ["S", "1a", 0.1015, 0.6238, 0.2608], ["S", "1a", 0.3778, 0.3491, 0.7351], ["S", "1a", 0.6271, 0.0889, 0.2792], ["S", "1a", 0.8841, 0.8698, 0.7496]], "relaxed_in": "r²SCAN", "starting_structure": "a calculated one from the Materials Project"}, "ground_state": {"method": "r²SCAN", "program": "our DFT code", "energy_above_hull_meV_per_atom": 18, "magnetic_order": "antiferromagnetic", "kind_of_order_is_decided_in_this_method": false}, "notes_on_the_results": {"notes": ["The remaining notes are on the crystal's structure and ground state.", "The crystal's relaxation began in space group I-4 with 8 atoms in the primitive cell, and didn't keep that symmetry.", "The magnetic order is undecided, since the states that were compared may fill their orbitals differently."]}, "run_times": {"this_property": ["Our DFT code, r²SCAN single point with Bader charges (16 atoms, 512 k-points, spin-polarised): 7.2 min on 16 vCPUs (AMD EPYC)."]}}